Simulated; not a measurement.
{"formula": "CuIn4AlSe8", "space_group": "P-42m", "property": "phonon spectrum", "method": {"name": "harmonic phonons by finite displacements in r²SCAN+rVV10", "program": "The DFT code for the forces and phonopy 4.13 for the interpolation, with our own scripts for the force constants and sums", "known_error": "In our tests of r²SCAN on insulators without moments, the highest optical frequency at Γ, without any longitudinal shift, was typically 1.3% from the measured one (91 crystals) and the entropy at 298 K 1.2% (62), with nine in ten within about 6 and 4%, but one soft polar mode was 30% too low."}, "notes": ["The force constants are from frozen waves at 6 distinct wavevectors, on a superlattice that is at least 11 Å across.", "The LO–TO splitting is from Born charges and ε∞ found by perturbation theory with r²SCAN.", "The optical frequencies at Γ are without the shift of the longitudinal modes.", "The sums over the modes are given whether or not the crystal survives to each temperature, and leave out anharmonicity and thermal expansion.", "An instability between the calculated wavevectors could be missed, as could a weak one to a uniform strain.", "The Debye temperature is that of a Debye spectrum with the same mean frequency, and can lie far from the usual one, which rests on the sound waves.", "The dispersion's lines are in the reciprocal axes of the conventional cell, and run from Γ up to the wave that doubles the primitive cell. A point with * is interpolated, which is least sure for the lowest branches, and can make a real mode imaginary. At ζ = 0 the longitudinal modes have their shift for that direction.", "The remaining notes are on the crystal's structure and ground state.", "r²SCAN+rVV10 puts Cu's and Ag's filled d levels too high, so such a compound's gap is typically 0.6 to 1.1 eV too narrow, and can close."], "structure": {"cell": {"a": 5.789, "c": 11.211}, "sites": [["Cu", "1a", 0, 0, 0], ["In", "4m", 0, 0.5, 0.2447], ["Al", "1b", 0.5, 0.5, 0.5], ["Se", "4n", 0.2436, 0.2436, 0.3952], ["Se", "4n", 0.2562, 0.2562, 0.8927]], "relaxed_in": "r²SCAN+rVV10", "starting_structure": "a calculated one, made by putting other elements into a structure from the Materials Project or the Crystallography Open Database and relaxing it with the learned potential PET-OMat"}, "values": {"has_imaginary_modes": false, "highest_frequency_cm-1": 373, "optical_frequencies_at_gamma_cm-1": [41, 41, 51, 52, 52, 65, 67, 71, 73, 73, 78, 78, 89, 89, 122, 130, 142, 160, 165, 165, 165, 173, 174, 174, 189, 189, 191, 195, 212, 212, 213, 221, 222, 222, 232, 239, 319, 365, 365], "highest_longitudinal_frequency_at_gamma_cm-1": 372, "frequencies_at_zone_boundary_cm-1": {"Z": [29, 29, 32, 32, 44, 46, 49, 49, 59, 59, 73, 74, 74, 80, 80, 88, 88, 119, 136, 140, 163, 165, 165, 166, 174, 175, 175, 189, 189, 190, 191, 212, 212, 222, 222, 224, 230, 233, 238, 332, 365, 365], "M": [35, 35, 36, 40, 42, 42, 47, 49, 56, 64, 66, 66, 76, 76, 86, 89, 95, 132, 152, 157, 157, 161, 166, 169, 169, 173, 177, 181, 187, 187, 207, 210, 215, 215, 218, 218, 221, 235, 235, 311, 370, 370], "A": [37, 37, 39, 43, 44, 47, 51, 51, 60, 60, 60, 73, 75, 75, 81, 83, 94, 138, 147, 158, 158, 162, 165, 169, 169, 173, 177, 181, 184, 184, 207, 210, 218, 218, 218, 219, 221, 233, 233, 311, 370, 370], "R": [39, 39, 47, 55, 57, 59, 60, 63, 66, 70, 71, 72, 75, 79, 80, 90, 90, 126, 132, 145, 148, 153, 161, 169, 172, 175, 178, 182, 187, 203, 205, 205, 206, 213, 216, 225, 228, 237, 237, 309, 368, 372], "X": [44, 44, 45, 46, 50, 55, 57, 64, 64, 68, 74, 76, 77, 78, 85, 87, 91, 126, 132, 145, 150, 154, 163, 168, 172, 174, 178, 179, 187, 202, 205, 207, 209, 211, 216, 225, 225, 237, 239, 308, 368, 373]}, "dispersion_cm-1": {"(ζ, 0, 0)": {"ζ = 0": [0, 0, 0, 41, 42, 51, 52, 52, 65, 67, 71, 73, 76, 79, 79, 89, 89, 122, 130, 142, 160, 165, 165, 168, 173, 174, 179, 189, 191, 191, 195, 212, 213, 214, 221, 222, 232, 236, 239, 319, 365, 372], "ζ = 1/4*": [29, 30, 42, 47, 49, 53, 55, 61, 63, 67, 68, 70, 75, 80, 84, 87, 88, 124, 130, 144, 154, 158, 169, 169, 171, 171, 178, 185, 189, 195, 201, 209, 211, 212, 223, 224, 229, 234, 238, 313, 366, 373], "ζ = 1/2": [44, 44, 45, 46, 50, 55, 57, 64, 64, 68, 74, 76, 77, 78, 85, 87, 91, 126, 132, 145, 150, 154, 163, 168, 172, 174, 178, 179, 187, 202, 205, 207, 209, 211, 216, 225, 225, 237, 239, 308, 368, 373]}, "(ζ, ζ, 0)": {"ζ = 0": [0, 0, 0, 41, 42, 51, 52, 52, 65, 67, 71, 73, 76, 79, 79, 89, 89, 122, 130, 142, 160, 165, 165, 168, 173, 174, 179, 189, 191, 191, 195, 212, 213, 214, 221, 222, 232, 236, 239, 319, 365, 372], "ζ = 1/4*": [28, 40, 44, 48, 51, 53, 56, 59, 61, 67, 69, 73, 74, 78, 79, 83, 92, 127, 135, 149, 153, 160, 164, 166, 172, 174, 176, 182, 192, 193, 200, 212, 212, 215, 221, 223, 224, 233, 238, 311, 368, 372], "ζ = 1/2": [35, 35, 36, 40, 42, 42, 47, 49, 56, 64, 66, 66, 76, 76, 86, 89, 95, 132, 152, 157, 157, 161, 166, 169, 169, 173, 177, 181, 187, 187, 207, 210, 215, 215, 218, 218, 221, 235, 235, 311, 370, 370]}, "(0, 0, ζ)": {"ζ = 0": [0, 0, 0, 41, 41, 51, 52, 52, 65, 68, 71, 73, 73, 79, 79, 89, 89, 122, 130, 142, 160, 165, 165, 165, 173, 174, 174, 189, 189, 191, 195, 212, 212, 221, 222, 222, 231, 232, 239, 332, 365, 365], "ζ = 1/4*": [16, 16, 23, 39, 39, 50, 50, 54, 61, 64, 72, 73, 73, 79, 79, 88, 88, 120, 133, 142, 162, 165, 165, 165, 174, 175, 175, 189, 189, 190, 193, 212, 212, 222, 222, 223, 232, 232, 239, 332, 365, 365], "ζ = 1/2": [29, 29, 32, 32, 44, 46, 49, 49, 59, 59, 73, 74, 74, 80, 80, 88, 88, 119, 136, 140, 163, 165, 165, 166, 174, 175, 175, 189, 189, 190, 191, 212, 212, 222, 222, 224, 230, 233, 238, 332, 365, 365]}}, "density_of_states": {"bin_width_cm-1": 20, "percent_of_modes": [0, 5, 14, 14, 7, 0, 4, 7, 13, 8, 10, 11, 0, 0, 0, 2, 0, 0, 5]}, "mean_frequency_cm-1": 148, "mean_frequency_by_element_cm-1": {"Cu": 113, "In": 123, "Al": 307, "Se": 146}, "debye_temperature_of_the_mean_frequency_K": 284, "widest_gap_cm-1": 69, "branch_groups": [{"branches": 17, "range_cm-1": [0, 95], "kinetic_energy_percent": {"Se": 49, "In": 41}}, {"branches": 22, "range_cm-1": [119, 239], "kinetic_energy_percent": {"Se": 69, "In": 23}}, {"branches": 1, "range_cm-1": [308, 332], "kinetic_energy_percent": {"Al": 81, "Se": 17}}, {"branches": 2, "range_cm-1": [365, 373], "kinetic_energy_percent": {"Al": 84, "Se": 15}}], "zero_point_energy_meV_per_atom": 27.6, "vibrational_free_energy_meV_per_atom": {"50 K": 26, "100 K": 21, "200 K": -4, "298 K": -39, "600 K": -190, "1000 K": -449}, "vibrational_entropy_J_per_K_mol_atoms": {"50 K": 6.5, "100 K": 15.8, "200 K": 29.7, "298 K": 38.9, "600 K": 55.8, "1000 K": 68.4}, "isochoric_heat_capacity_J_per_K_mol_atoms": {"50 K": 9.7, "100 K": 17.1, "200 K": 22.2, "298 K": 23.6, "600 K": 24.6, "1000 K": 24.8}, "isochoric_specific_heat_at_298_K_J_per_g_K": 0.28, "mean_on_site_force_constant_N_per_m": {"Cu": 59, "In": 138, "Al": 166, "Se": 122}, "rms_displacement_along_one_axis_at_298_K_Å": {"Cu": 0.159, "In": 0.116, "Al": 0.111, "Se": 0.117}, "rms_displacement_along_one_axis_at_0_K_Å": {"Cu": 0.058, "In": 0.042, "Al": 0.054, "Se": 0.046}, "rms_displacement_by_axis_at_298_K_Å": {"Cu": {"c": 0.149, "perpendicular to c": 0.164}, "In": {"c": 0.121, "perpendicular to c": 0.113}, "Al": {"c": 0.102, "perpendicular to c": 0.116}, "Se": {"c": 0.11, "perpendicular to c": 0.12}}}, "ground_state": {"method": "r²SCAN+rVV10", "program": "dft", "energy_above_hull_meV_per_atom": 8, "magnetic_order": "none"}, "notes_on_the_results": {"notes": ["The zone's boundary is listed only where a wave doubles the cell. The softest mode there has 50% of its kinetic energy on In and 46% on Se, and moves the atoms mostly perpendicular to c."]}, "run_times": {"this_property": ["r²SCAN+rVV10 single point (14 atoms, 144 k-points): 40 s on 4 vCPUs (AMD EPYC).", "r²SCAN+rVV10 single point, 58 runs: from 23 s (14 atoms, 144 k-points) to 70 s (28 atoms, 72 k-points) on 16 vCPUs (AMD EPYC), summing to 47 min.", "r²SCAN DFPT permittivity and Born charges with their ground state (14 atoms, 100 k-points, 405-point k-mesh for the density and further k-points of its own for the field's response): 2.6 min on 16 vCPUs (AMD EPYC).", "phonopy, phonon spectrum and thermal properties from given force constants (14 atoms): 3 s on 4 vCPUs (AMD EPYC).", "phonopy, phonon density of states from given force constants (14 atoms): 2 s on 4 vCPUs (AMD EPYC).", "phonopy, phonon dispersion from given force constants (14 atoms): 1 s on 4 vCPUs (AMD EPYC).", "Together these used 13 vCPU-hours."]}}